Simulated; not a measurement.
{"formula": "MgSnO3", "space_group": "R-3", "property": "refractive index and optical absorption", "method": {"name": "r²SCAN by independent particles, moved to HSE06's gap, without excitons, local fields, phonons or spin–orbit coupling", "program": "dft", "known_error": "In our tests on 54 crystals with direct gaps over 1.2 eV, it missed the refractive index measured below the gap by 3% on average, while Abbe numbers were about a quarter too high, and absorption near the edge was often only half the measured."}, "notes": ["The remaining notes are on the crystal's structure and ground state.", "The gap in r²SCAN is typically 20 to 30% too narrow, by our tests."], "values": {"refractive_index_at_long_wavelengths": 1.84, "electronic_permittivity": 3.4, "refractive_index_at_589_nm": 1.87, "refractive_index_at_589_nm_by_polarisation": {"across c": 1.89, "along c": 1.85}, "birefringence_at_long_wavelengths": 0.04, "birefringence_at_589_nm": 0.042, "abbe_number": 41, "onset_of_direct_absorption_at_1_per_μm_eV": 4.74, "onset_above_band_gap_eV": 0.22, "onset_of_direct_absorption_at_10_per_μm_eV": 5.31, "direct_absorption_at_589_nm_per_μm": 0, "efficiency_of_an_ideal_solar_cell_0.5_μm_thick_by_direct_absorption_percent": 0.0}, "structure": {"cell": {"a": 5.265, "c": 14.102}, "sites": [["Mg", "6c", 0, 0, 0.1435], ["Sn", "6c", 0, 0, 0.3523], ["O", "18f", 0.0056, 0.3031, 0.2512]], "relaxed_in": "r²SCAN", "starting_structure": "a calculated one from the Materials Project"}, "ground_state": {"method": "r²SCAN", "program": "dft", "energy_above_hull_meV_per_atom": 9, "magnetic_order": "none"}, "notes_on_the_results": {"notes": ["Every transition is moved up by 1.00 eV, which makes the least direct gap 4.73 eV, as in HSE06. The band gap in HSE06 is 4.51 eV, and without phonons nothing is absorbed between the two.", "The transition across r²SCAN's least direct gap, at Γ, is allowed: its Kane energy 2|p|²/m is 7.73 eV, as a mean over polarisations (6.9 across c and 9.4 along c). That is summed over the 3 transitions within about 0.03 eV of the lowest.", "The polarisations' onsets lie close together: their spread, from where one reaches 1 per μm to where all do, is 0.01 eV.", "Up to 12 eV, the mean ε₂, smoothed, has peaks of 3.1 at 8.1 eV and 4.4 at 10.7 eV.", "The onsets share the error of HSE06's gap. In our tests on crystals other than halides to which it gave 4 to 6 eV, HSE06 missed 14 measured band gaps by 0.4 eV on average, nearly always too narrow, and 28 edges of absorption by as much, either way."]}, "run_times": {"this_property": ["HSE06 single point with band energies (10 atoms, 4×4×4 k-mesh, bands at 2 k-points): 12 s on 16 vCPUs (AMD EPYC).", "r²SCAN single point with independent-particle optics, 2 runs (10 atoms, 162 k-points): 8 s (1 k-point for the optics, 17 empty bands) and 5.3 min (27 empty bands) on 4 vCPUs (AMD EPYC).", "Together these used 25 vCPU-minutes."]}}